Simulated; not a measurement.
{"formula": "SrAg3Au", "space_group": "I4mm", "property": "Bader charges", "method": {"name": "r²SCAN, with Bader's analysis of the density", "program": "our DFT code", "known_error": "In our tests on over 100 crystals, our DFT code's and VASP's mean charges of an element differed by 0.01 e in the median, and by about 0.3 e at most, in perchlorates, where our DFT code's match a calculation with all the electrons."}, "notes": ["Sites are numbered by element in the order of the structure's list, and are given only where an element's atoms differ by 0.05 e or more.", "A Bader charge is not an oxidation state: in a salt it's usually smaller, and in an alloy it also counts how the atoms share the space.", "Our own script averages the atoms' charges, and gives any maximum of the density on a bond between two like atoms of a non-metal or metalloid to those atoms.", "Electrons between the atoms, as in an electride, count as an atom's unless the density has a maximum there.", "The values leave out spin–orbit coupling."], "values": {"mean_charges_e": {"Sr": 1.44, "Ag": -0.19, "Au": -0.86}, "charges_of_unlike_sites_e": {"Ag1": -0.39, "Ag2": -0.1}, "mean_basin_volumes_Å3": {"Sr": 19.6, "Ag": 22.5, "Au": 27.4}}, "structure": {"cell": {"a": 4.241, "c": 12.711}, "sites": [["Sr", "2a", 0, 0, 0], ["Ag", "2a", 0, 0, 0.3828], ["Ag", "4b", 0, 0.5, 0.2417], ["Au", "2a", 0, 0, 0.5955]], "relaxed_in": "r²SCAN", "starting_structure": "a calculated one from the Alexandria database"}, "ground_state": {"method": "r²SCAN", "program": "our DFT code", "energy_above_hull_meV_per_atom": 60, "magnetic_order": "none"}, "run_times": {"this_property": ["Our DFT code, r²SCAN single point with Bader charges (5 atoms, 800 k-points): 21 s on 4 vCPUs (AMD EPYC)."]}}